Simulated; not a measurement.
{"formula": "CaCr(PO4)2", "space_group": "C2/m", "property": "surface energy and band edges", "of": {"face": "(0 0 1)", "termination": "half a plane of Ca, with O at 0.58 Å beneath it as cut"}, "method": {"name": "r²SCAN on a slab, with HSE06 for the band edges that are marked so", "program": "dft", "known_error": "Magnets with a gap are untested, and on ten faces of other crystals ionisation energies were on average 0.8 eV too low in r²SCAN and 0.4 eV off in HSE06, and up to 1.7 and 1.1 too low."}, "notes": ["The slab was started in the crystal's magnetic order, and no other was tried at the face.", "The moments are sizes, for each element's outermost atoms, however deep those lie. Each is within a sphere whose radius is about 0.4 of its atom's shortest bond, so a change in that bond at the face changes the value by that alone.", "The cut leaves half of one plane on each side, and a face that ends in a whole plane can have very different values.", "The cut breaks 14.9 Ca–O (2.37 to 2.46 Å) bonds per nm², for the two new faces together.", "The slab's atoms weren't shaken in DFT, so any distortion that orders the orbitals at the face may have been missed. In our tests with a U on six faces whose ions have a choice of orbitals, shaking lowered two surface energies, by 12 and 23%.", "The slab is bare and stoichiometric. A learned potential (PET-OMat) chose its cut and starting positions, from which r²SCAN relaxed it, with its middle held. A reconstruction may have been missed.", "The remaining notes are on the crystal's structure and ground state.", "r²SCAN can choose the wrong magnetic order, or give one to a crystal that really has none."], "caution": "Some of these results are doubtful; see the notes after them.", "structure": {"cell": {"a": 7.752, "b": 5.182, "c": 6.984, "beta": 93.04}, "sites": [["Ca", "2a", 0, 0, 0], ["Cr", "2c", 0, 0, 0.5], ["P", "4i", 0.3663, 0, 0.7224], ["O", "4i", 0.2339, 0, 0.5476], ["O", "4i", 0.2921, 0, 0.9164], ["O", "8j", 0.0221, 0.2538, 0.2977]], "relaxed_in": "r²SCAN", "starting_structure": "a calculated one from the Alexandria database", "slab": {"atoms": 144, "thickness_A": 20.9, "surface_cell": {"a": 8.68, "b": 9.33, "gamma": 82.7}}}, "values": {"surface_energy_J_per_m2": 0.87, "ionisation_energy_eV": 5.01, "electron_affinity_eV": 4.55, "ionisation_energy_hse06_eV": 6.16, "electron_affinity_hse06_eV": 4.21, "gap_at_face_eV": 0.47, "tensile_surface_stress_averaged_over_directions_N_per_m": -0.6, "outer_atoms_move_out_from_slab_middle_A": {"Ca": -0.38}, "moment_within_spheres_of_topmost_atoms_μB": {"Cr": 1.69}, "their_moment_within_spheres_in_the_crystal_μB": {"Cr": 1.71}}, "ground_state": {"method": "r²SCAN", "program": "dft", "energy_above_hull_meV_per_atom": 6, "magnetic_order": "antiferromagnetic"}, "notes_on_the_results": {"notes": ["In r²SCAN+U (U = 1 eV on Cr) the crystal has a gap of 0.27 eV. Here it's relaxed and cut without the U, which our slabs keep only for closed shells, or for magnets with a clear gap. The slab's d or f electrons may still have settled in other orbitals than the crystal's, which isn't checked directly.", "The remaining notes are on the crystal's structure and ground state.", "Without a U, the gap in r²SCAN of a compound with moments on an open d shell can be several times too narrow."]}, "run_times": {"this_property": ["The learned potential PET-OMat, first guess at the structure, which DFT may not use (24 atoms): 13 s on 4 vCPUs (AMD EPYC).", "The learned potential PET-OMat, screening and relaxations of candidate slabs, 4 runs: from 2.5 min (at most 96 atoms, 1 face) to 13 min (at most 96 atoms, 10 faces) on 16 vCPUs (AMD EPYC), summing to 25 min.", "r²SCAN relaxation in a fixed cell, 6 runs (spin-polarised, cell with vacuum): from 3.4 min (96 atoms, 9 k-points, 8 steps) to 6.9 min (144 atoms, 9 k-points, 7 steps) on 16 vCPUs (Intel Xeon), summing to 28 min.", "r²SCAN single point, 12 runs (spin-polarised): from 23 s (24 atoms, 156 k-points) to 7.4 min (120 atoms, 16 k-points, cell with vacuum) on 16 vCPUs, summing to 34 min.", "r²SCAN single point with band energies, 5 runs (spin-polarised): from 9 s (24 atoms, 32 k-points, bands at 1 k-point) to 14 min (144 atoms, 12 k-points, bands at 14 k-points, cell with vacuum) on 16 vCPUs (Intel Xeon), summing to 34 min.", "HSE06 single point with band energies (24 atoms, 32 k-points, bands at 1 k-point, spin-polarised): 1.8 min on 16 vCPUs (Intel Xeon).", "HSE06 single point, 3 runs (4 k-points, spin-polarised, cell with vacuum): from 5.9 min (72 atoms) to 19 min (96 atoms) on 16 vCPUs (Intel Xeon), summing to 39 min.", "Together these used 43 vCPU-hours.", "These runs were for 3 cuts of its faces together."]}}